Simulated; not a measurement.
{"formula": "C14H12CuN4O4", "space_group": "C2/c", "property": "band gap", "method": {"name": "HSE06, without phonons or spin–orbit coupling", "program": "dft", "known_error": "In our tests on nine magnetic oxides of copper, HSE06's gap was always wider than the measured one, by 1.4 eV on average."}, "notes": ["Excitations within a partly filled d shell can absorb light far below this gap.", "Coordinates of k are in the reciprocal axes of the conventional cell.", "The remaining notes are on the crystal's structure and ground state.", "r²SCAN binds monovalent Cu in oxides too weakly against divalent Cu and the metal, by about 0.1 eV for each Cu atom in our test against measurement. So it makes Cu₂O unstable against CuO and Cu, though the real one is stable.", "r²SCAN+rVV10 can choose the wrong magnetic order, or give one to a crystal that really has none."], "caution": "The crystal's structure or ground state is in some doubt; see the notes after the results.", "structure": {"cell": {"a": 21.352, "b": 5.137, "c": 13.875, "beta": 116.45}, "sites": [["Cu", "4a", 0, 0, 0], ["C", "8f", 0.0327, 0.4508, 0.1465], ["C", "8f", 0.1121, 0.0627, 0.4565], ["C", "8f", 0.1272, 0.2339, 0.1786], ["C", "8f", 0.146, 0.4358, 0.2498], ["C", "8f", 0.1835, 0.1601, 0.4792], ["C", "8f", 0.2098, 0.3867, 0.5393], ["C", "8f", 0.2241, 0.0252, 0.4402], ["O", "8f", 0.0832, 0.1111, 0.8883], ["O", "8f", 0.0854, 0.1674, 0.5133], ["N", "8f", 0.0563, 0.2456, 0.1141], ["N", "8f", 0.0858, 0.4299, 0.7284], ["H", "8f", 0.0206, 0.5182, 0.3878], ["H", "8f", 0.0822, 0.2782, 0.774], ["H", "8f", 0.1587, 0.0803, 0.1702], ["H", "8f", 0.1779, 0.4913, 0.5689], ["H", "8f", 0.1958, 0.4888, 0.3142], ["H", "8f", 0.2028, 0.1494, 0.8935]], "relaxed_in": "r²SCAN+rVV10", "starting_structure": "a measured one from the Crystallography Open Database"}, "values": {"band_gap_eV": 4.06, "gap_type": "direct", "valence_top_at": "zone-boundary point k = (0.5, 0.5, −0.5)", "conduction_bottom_at": "zone-boundary point k = (0.5, 0.5, −0.5)", "least_direct_gap_eV": 4.06, "sizes_of_the_largest_moments_within_atomic_spheres_μB": {"Cu": 0.73}}, "ground_state": {"method": "r²SCAN+rVV10", "program": "dft", "energy_above_hull_meV_per_atom": 207, "band_gap_eV": 1.91, "magnetic_order": "ferromagnetic", "kind_of_order_is_decided_in_this_method": false}, "notes_on_the_results": {"notes": ["Both edges belong to the majority spin.", "The remaining notes are on the crystal's structure and ground state.", "The magnetic order is undecided, since the lowest states are too close to rank with confidence."]}, "run_times": {"this_property": ["HSE06 single point with band energies (70 atoms, 16 k-points, bands at 3 k-points, spin-polarised): 55 s on 32 vCPUs (AMD EPYC)."]}}